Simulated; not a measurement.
{"formula": "NiCu4Zn5", "space_group": "P4/mmm", "property": "optical response and colour of a metal", "method": {"name": "r²SCAN", "program": "dft", "known_error": "In our tests on 21 metals, its reflectance near 633 nm missed the measured one by 4 percentage points in the median, but by 19 to 28 in copper, TiN and AuAl₂, and in an earlier test by 38 in VN."}, "notes": ["The spectrum is that of independent particles, without local fields or spin–orbit coupling. The free electrons' damping isn't calculated, but taken as 0.1 eV. The transitions between bands are smeared by 0.1 eV, and their lifetimes, which would smooth peaks and dips, are left out.", "A reflectance is a flat surface's at normal incidence, and the colour is that of its mirror reflection in daylight. They and ε are means over polarisations. The film is free-standing and has that mean ε, and the sunlight is AM1.5G. The sphere is far smaller than the wavelength, and a value for a range is a mean over photon energy. The dip is the lowest clear local minimum from 390 to 750 nm, and its place is only rough.", "r²SCAN puts the filled d bands of Cu too high, so any transitions from them begin too low, in a true metal by some tenths of an eV.", "The lowest plasmon is taken as the first energy at which ε₁ rises through zero with an ε₂ under 2, or under 5 if that zero is sharp. The strongest peak of energy loss can lie far higher. Over 8 eV ε₁ often grazes zero, so the plasmon can be many eV wide, and another zero could have counted. Its energy hasn't been tested against measurement."], "values": {"unscreened_plasma_energy_of_free_electrons_eV": 8.17, "least_unscreened_plasma_energy_over_polarisations_eV": 7.76, "polarisation_of_plasmon_and_onset": "none, as they are those of the mean ε", "lowest_plasmon_eV": 13.52, "interband_onset_eV": null, "reflectance_percent": {"450 nm": 39, "550 nm": 74, "633 nm": 84, "650 nm": 85}, "permittivity_at_633_nm": {"ε1": -14, "ε2": 5.8}, "dip_in_reflectance": {"wavelength_nm": 460, "reflectance_percent": 38}, "interband_ε2": {"0.5 eV": 65, "0.75 eV": 26, "1 eV": 15, "1.25 eV": 8.4, "1.5 eV": 6.1, "2 eV": 4.8, "3 eV": 9.6, "5 eV": 6.1}, "plasmonic_quality_−ε1/ε2_at_633_nm": 2.5, "colour_CIELAB": {"L*": 88, "a*": 1, "b*": 31, "C*": 31}, "sunlight_absorbed_by_an_opaque_piece_percent": 21, "daylight_through_a_10_nm_film_percent": 51, "width_of_hyperbolic_range_eV": 0.0, "absorption_of_a_small_sphere_in_water_um2_per_um3": {"400 to 700 nm": 28, "700 to 1350 nm": 1.4}, "mean_interband_ε2_from_800_to_2500_nm": 19}, "structure": {"cell": {"a": 2.836, "c": 15.25}, "sites": [["Ni", "1a", 0, 0, 0], ["Cu", "2g", 0, 0, 0.1959], ["Cu", "2g", 0, 0, 0.3992], ["Zn", "1d", 0.5, 0.5, 0.5], ["Zn", "2h", 0.5, 0.5, 0.0946], ["Zn", "2h", 0.5, 0.5, 0.2976]], "relaxed_in": "r²SCAN", "starting_structure": "a calculated one from the Alexandria database"}, "ground_state": {"method": "r²SCAN", "program": "dft", "energy_above_hull_meV_per_atom": 6, "magnetic_order": "none"}, "notes_on_the_results": {"notes": ["The free electrons' plasma energy is 8.17 eV (8.4 across c and 7.8 along c). With the transitions between bands, the lowest plasmon lies at 13.52 eV, where the mean ε₁ rises through zero and ε₂, with the free electrons' part, is 1.1.", "Up to 8 eV, the mean ε₂ of the transitions between bands has a local peak of 11 at 4.2 eV. It is already over 1 at 0.3 eV, the lowest energy that is looked at, so no onset is given. A clear window, in which it stays under 1 just above the plasmon, is looked for only where the plasmon lies under 5 eV.", "At 633 nm, depending on the polarisation, it reflects 85% across c and 81% along c, a contrast of 3 points by the unrounded values.", "Between 0.5 and 5 eV, a small sphere of it in water absorbs with its most prominent peak at 2.46 eV, where its cross-section for each volume is 56 μm² per μm³ and ε is −3.7 + 4.3i for the polarisation that absorbs most. By 5 eV that cross-section has risen further, to 87. The sphere's plasmon needs ε₁ near −3.5 and a small ε₂.", "From 2.75 eV to 3.40 eV, ε₁ is negative for one polarisation and positive for another. But to count as hyperbolic it has to be larger in size than ε₂ in both, and no such range is 0.05 eV wide. Within that stretch it comes nearest at 3.16 eV, where ε is 0.74 + 9.7i across c and −3.4 + 12i along c."]}, "run_times": {"this_property": ["r²SCAN single point with independent-particle optics (10 atoms, 484 k-points, 242-point k-mesh for the optics, 125 bands, k·p interpolation between the k-points): 2.4 min on 4 vCPUs (Intel Xeon)."]}}